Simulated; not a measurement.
{"formula": "ScTiCu4GaAl", "space_group": "P4/mmm", "property": "plasma frequency and Fermi velocity", "method": {"name": "r²SCAN", "program": "The DFT code and BoltzTraP2 26.3.1", "known_error": "In our tests on 28 metals, its plasma frequencies missed the measured ones by 13% in the median and were mostly too high, most of all in the magnets Fe and FeSn, at 1.7 and 2.6 times the measured."}, "notes": ["BoltzTraP2 interpolated the bands from 180 irreducible k-points. The sums over the Fermi surface are at 300 K, without spin–orbit coupling. The plasma frequency is Drude's, unscreened. All electrons are taken to have one mean free path λ, which isn't calculated. Correlations that make electrons heavier are left out."], "structure": {"cell": {"a": 4.293, "c": 6.024}, "sites": [["Sc", "1a", 0, 0, 0], ["Ti", "1d", 0.5, 0.5, 0.5], ["Cu", "4i", 0, 0.5, 0.2607], ["Ga", "1b", 0, 0, 0.5], ["Al", "1c", 0.5, 0.5, 0]], "relaxed_in": "r²SCAN", "starting_structure": "a calculated one from the Open Quantum Materials Database"}, "values": {"plasma_frequency_eV": 4.28, "rms_fermi_velocity_1e5_m_per_s": 6.32, "resistivity_times_mean_free_path_1e-16_ohm_m2": 17.4, "lowest_plasma_frequency_eV": 4.26, "highest_plasma_frequency_eV": 4.33, "resistivity_times_mean_free_path_along_best_axis_1e-16_ohm_m2": 17.3, "resistivity_times_mean_free_path_along_worst_axis_1e-16_ohm_m2": 17.5}, "ground_state": {"method": "r²SCAN", "program": "dft", "energy_above_hull_meV_per_atom": 11, "magnetic_order": "none"}, "notes_on_the_results": {"notes": ["The plasma frequency is 4.26 eV in the ab plane and 4.33 along c, with a root mean square of 4.28. On their own k-mesh, these sums have 0.24 states per eV and atom at the Fermi level.", "The resistivity times λ is 17.3 × 10⁻¹⁶ Ω m² in the ab plane and 17.5 along c, with a harmonic mean of 17.4."]}, "run_times": {"this_property": ["r²SCAN single point with band energies, 2 runs (8 atoms, 392 k-points): 10 s (bands at 75 k-points) and 11 s (bands at 180 k-points) on 4 vCPUs (AMD EPYC).", "r²SCAN single point with band energies (8 atoms, 392 k-points, bands at 320 k-points): 14 s on 16 vCPUs (AMD EPYC).", "BoltzTraP2, band interpolation and Boltzmann transport, 2 runs (8 atoms, 4 bands): 6 s (75 irreducible k-points) and 7 s (180 irreducible k-points) on 4 vCPUs (AMD EPYC).", "Together these used 6.0 vCPU-minutes."]}}